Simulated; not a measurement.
{"formula": "YAgMo2O8", "space_group": "P-1", "property": "effective masses", "method": {"name": "r²SCAN without spin–orbit coupling or phonons, as the bare bands' conductivity masses, averaged over each edge's carriers at 300 K", "program": "The DFT code and BoltzTraP2 26.3.1", "known_error": "In our tests against HSE06 with spin–orbit coupling, r²SCAN's mean masses were 8% off for the electrons of 12 semiconductors and 13% off for the holes of nine, which were mostly too light."}, "notes": ["A carrier's mass is the harmonic mean over directions.", "The distance to the next band is the least at one k-point, among the states within 0.1 eV of the edge.", "Coordinates of k are in the reciprocal axes of the conventional cell.", "The remaining notes are on the crystal's structure and ground state.", "r²SCAN puts Cu's and Ag's filled d levels too high, so such a compound's gap is typically 0.8 to 1.5 eV too narrow, and can close."], "structure": {"cell": {"a": 5.415, "b": 5.722, "c": 6.156, "alpha": 114.01, "beta": 109.6, "gamma": 96.21}, "sites": [["Ag", "1a", 0, 0, 0], ["Y", "1e", 0.5, 0.5, 0], ["Mo", "2i", 0.2521, 0.7243, 0.5357], ["O", "2i", 0.1186, 0.5081, 0.7017], ["O", "2i", 0.2246, 0.037, 0.7264], ["O", "2i", 0.3056, 0.7393, 0.2739], ["O", "2i", 0.4245, 0.2885, 0.2605]], "relaxed_in": "r²SCAN", "starting_structure": "a calculated one from the Alexandria database"}, "values": {"electron_mass_mₑ": 1.9, "electron_masses_by_direction_mₑ": {"at 26° from [110]": 1.1, "at 20° from [1−11]": 1.9, "at 23° from [10−1]": 7.5}, "electron_density_of_states_mass_mₑ": 2.5, "effective_density_of_conduction_states_at_300_K_per_cm3": 9.9e+19, "conduction_bottom_at": "zone-boundary point k = (0, 0.5, 0)", "distance_to_the_next_conduction_band_eV": 0.58, "hole_mass_mₑ": 2.2, "hole_masses_by_direction_mₑ": {"at 13° from the normal to the bc plane": 1.1, "at 18° from c": 2.1, "at 24° from [011]": 32}, "hole_density_of_states_mass_mₑ": 4.6, "effective_density_of_valence_states_at_300_K_per_cm3": 2.5e+20, "valence_top_at": "zone-boundary point k = (0.5, 0, 0)", "distance_to_the_next_valence_band_eV": 0.74}, "ground_state": {"method": "r²SCAN", "program": "dft", "energy_above_hull_meV_per_atom": 37, "magnetic_order": "none"}, "notes_on_the_results": {"notes": ["The remaining notes are on the crystal's structure and ground state.", "The crystal lies 37 meV per atom above another structure of this formula, one built by analogy with a form of YAgW₂O₈, in space group C2/m."]}, "run_times": {"this_property": ["r²SCAN single point with band energies, 5 runs (12 atoms, 64 k-points): from 8 s (bands at 271 k-points) to 14 s (bands at 300 k-points) on 16 vCPUs (AMD EPYC), summing to 50 s.", "BoltzTraP2, band interpolation and Boltzmann transport (12 atoms, 3 bands, 701 irreducible k-points): 13 s on 4 vCPUs (AMD EPYC).", "Together these used 14 vCPU-minutes."]}}